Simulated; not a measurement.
{"formula": "CuPtF6", "space_group": "P-1", "property": "relaxed structure and formation energy", "method": {"name": "r²SCAN", "program": "our DFT code", "known_error": "On oxides and halides in our tests, it missed measured formation enthalpies by 0.07 eV per atom and volumes by 1% on average. Its competing phases and elements may have used any of our builds. Put on one zero, their energies agreed within 0.13 meV per atom in nine of ten, but about one magnetic run in fifty ended in another state."}, "notes": ["The values with spin–orbit coupling rest on a further run, with no atom moved and the spins started along c. All the others leave it out. In our tests on six compounds, our DFT code and VASP differed by 0.01 eV per atom on average in the coupling's effect on the formation energy.", "The hull is built from a list of measured and predicted phases of these elements, in the same method. Most of those were relaxed by a learned potential and then loosely by DFT, which in a few left the potential's cell as it was.", "In our tests the cohesive energies of 22 transition metals missed by 0.4 eV per atom on average, and a compound carries its elements' errors in proportion.", "A label such as Cu1 counts that element's sites, in the structure's order.", "The formation energy is relative to fcc Cu, fcc Pt and F₂ molecules.", "Our list of phases has no other structure of this formula, so none was compared.", "r²SCAN can choose the wrong magnetic order, or give one to a crystal that really has none."], "caution": "Some of these results are doubtful; see the notes after them.", "values": {"formation_energy_eV_per_atom": -1.656, "energy_above_hull_meV_per_atom": 0, "cohesive_energy_eV_per_atom": 3.51, "band_gap_eV": 0.83, "gap_is_direct": false, "least_direct_gap_eV": 0.85, "density_g_per_cm3": 6.38, "volume_Å3_per_atom": 12.11, "magnetic_order": "ferromagnetic", "kind_of_order_is_decided_in_this_method": false, "net_moment_μB_per_formula_unit": 1.0, "formation_energy_with_spin_orbit_eV_per_atom": -1.675, "band_gap_with_spin_orbit_eV": 0.81, "dimensions_of_bonding": 3, "is_polar": false, "nearest_neighbours_Å": {"Cu–F": 1.89, "Pt–F": 1.92}, "neighbours": {"Cu1 and Cu2": "6 F at 1.89 to 2.15 Å [CuF₆ octahedron, uneven bonds, angles 86 to 94°]", "Pt": "6 F at 1.92 to 1.98 Å [PtF₆ octahedron]", "F1, F2, F3, F4 and F6": "1 Pt at 1.93 to 1.98 Å and 1 Cu at 1.89 to 2.06 Å (Pt–F–Cu 133 to 139°)", "F5": "1 Pt at 1.92 Å and 1 Cu at 2.15 Å (Pt–F–Cu 138°)"}, "shortest_distances_of_other_pairs_Å": {"Cu–Pt": 3.58}, "lowest_mixture_of_other_formulas": [{"formula": "PtF4", "space_group": "Fdd2", "share_of_atoms": 0.625, "formation_energy_eV_per_atom": -1.44, "structure_is_from": "the Materials Project"}, {"formula": "CuF2", "space_group": "P2_1/c", "share_of_atoms": 0.375, "formation_energy_eV_per_atom": -1.833, "structure_is_from": "the Materials Project"}], "energy_above_that_mixture_meV_per_atom": -69}, "measured": ["Measured at an unlisted temperature: a = 4.942 Å, b = 4.952 Å, c = 9.624 Å, α = 75.77°, β = 75.76° and γ = 60.51° (Müller, Zeitschrift für anorganische und allgemeine Chemie 556, 79, 1988; COD 1538919). The relaxed volume is 1.4% smaller. In the measured cell, the relaxed fractional coordinates put every atom within 0.10 Å of its measured place.", "Measured: volume 12.28 Å³/atom (diffraction)."], "structure": {"cell": {"a": 4.939, "b": 4.906, "c": 9.615, "alpha": 75.77, "beta": 75.9, "gamma": 60.15}, "sites": [["Cu", "1a", 0, 0, 0], ["Cu", "1h", 0.5, 0.5, 0.5], ["Pt", "2i", 0.2173, 0.2725, 0.2502], ["F", "2i", 0.053, 0.357, 0.8754], ["F", "2i", 0.1521, 0.7593, 0.6253], ["F", "2i", 0.1944, 0.5432, 0.3732], ["F", "2i", 0.2517, -0.0118, 0.1264], ["F", "2i", 0.4204, 0.7032, 0.8703], ["F", "2i", 0.4905, 0.9057, 0.3727]], "relaxed_in": "r²SCAN", "before_relaxation": {"source": "a measured one from the Crystallography Open Database", "space_group": "P-1", "cell": {"a": 4.942, "b": 4.952, "c": 9.624, "alpha": 75.77, "beta": 75.76, "gamma": 60.51}, "sites": [["Cu", "1a", 0, 0, 0], ["Cu", "1h", 0.5, 0.5, 0.5], ["Pt", "2i", 0.2305, 0.2764, 0.25], ["F", "2i", 0.0373, 0.3554, 0.8741], ["F", "2i", 0.1368, 0.7519, 0.6264], ["F", "2i", 0.2091, 0.5417, 0.3738], ["F", "2i", 0.2561, 0.0057, 0.1265], ["F", "2i", 0.4107, 0.696, 0.8709], ["F", "2i", 0.499, 0.9152, 0.3713]]}}, "notes_on_the_results": {"notes": ["DFT reaches this structure both by itself and after a learned potential has taken the relaxation's first steps. No distortion of lower symmetry was looked for, except any that an order of spins or orbitals brings, so the crystal may be unstable against one.", "Through its 6 F, each Cu shares corners with 6 Pt. Through its 6 F, Pt shares corners with 6 Cu.", "The relaxed crystal is itself among the listed phases, one from the Materials Project, and the Materials Project or the COD lists a sample in its space group.", "The magnetic order is undecided, since the lowest states are too close to rank with confidence.", "The band gap is indirect, from a point near k = (0.08, 0.17, 0.55) to a point near k = (0.08, −0.27, 0.16). Both edges of the gap belong to the minority spin. The least direct gap within one spin lies at a point near k = (0.07, 0.24, −0.37). Here k is in the reciprocal axes of the conventional cell.", "Without a U, the gap in r²SCAN of a compound with moments on an open d shell can be several times too narrow."]}, "run_times": {"relaxation_and_ground_state": ["Our DFT code, r²SCAN single point, 24 runs: from 5 s (16 atoms, 108 k-points, light settings) to 84 s (32 atoms, 112 k-points, spin-polarised) on 16 vCPUs (AMD EPYC), summing to 7.6 min.", "Our DFT code, r²SCAN relaxation, 3 runs (16 atoms, spin-polarised): from 14 s (224 k-points, 2 steps) to 70 s (108 k-points, 17 steps) on 16 vCPUs (AMD EPYC), summing to 1.7 min.", "Our DFT code, r²SCAN single point with band energies, 3 runs (16 atoms, spin-polarised): from 13 s (60 k-points, bands at 21 k-points) to 33 s (224 k-points, bands at 361 k-points) on 16 vCPUs (AMD EPYC), summing to 71 s.", "Our DFT code, r²SCAN+SOC single point with band energies (16 atoms, 60 k-points, bands at 21 k-points): 94 s on 16 vCPUs (AMD EPYC).", "Together these used 3.2 vCPU-hours."]}}